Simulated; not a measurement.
{"formula": "LaMg2Ag2", "space_group": "I4/mmm", "property": "relaxed structure and formation energy", "method": {"name": "r²SCAN", "program": "dft", "known_error": "On alloys and other crystals with few anions or none in our tests, it missed measured formation enthalpies by 0.05 eV per atom and volumes by 1.5% on average. Its competing phases and elements may have used any of our builds. Put on one zero, their energies agreed within 0.13 meV per atom in nine of ten, but about one magnetic run in fifty ended in another state."}, "notes": ["A learned potential took the relaxation's first steps, and DFT finished it. No distortion of lower symmetry was looked for, except any that an order of spins or orbitals brings, so the crystal may be unstable against one.", "The hull is built from a list of measured and predicted phases of these elements, in the same method. Most of those were relaxed by a learned potential and then loosely by DFT, which in a few left the potential's cell as it was.", "In our tests the cohesive energies of 22 transition metals missed by 0.4 eV per atom on average, and a compound carries its elements' errors in proportion.", "The states at the Fermi level are averaged over about 0.1 eV.", "The formation energy is relative to double hcp La, hcp Mg and fcc Ag.", "Our list of phases has no other structure of this formula, so none was compared."], "structure": {"cell": {"a": 4.317, "c": 12.821}, "sites": [["La", "2a", 0, 0, 0], ["Mg", "4d", 0, 0.5, 0.25], ["Ag", "4e", 0, 0, 0.3916]], "relaxed_in": "r²SCAN", "before_relaxation": {"source": "a calculated one from the Open Quantum Materials Database", "space_group": "I4/mmm", "cell": {"a": 4.3, "c": 12.925}, "sites": [["La", "2a", 0, 0, 0], ["Mg", "4d", 0, 0.5, 0.25], ["Ag", "4e", 0, 0, 0.3916]]}}, "values": {"formation_energy_eV_per_atom": -0.235, "energy_above_hull_meV_per_atom": 19, "cohesive_energy_eV_per_atom": 2.85, "band_gap_eV": 0.0, "states_at_fermi_level_per_eV_per_atom": 0.73, "unenhanced_sommerfeld_coefficient_mJ_per_K2_per_mol_of_atoms": 1.72, "density_g_per_cm3": 5.6, "volume_Å3_per_atom": 23.9, "magnetic_order": "none", "dimensions_of_bonding": 3, "is_polar": false, "nearest_neighbours_Å": {"Ag–Ag": 2.78, "Mg–Ag": 2.82, "La–Ag": 3.35}, "neighbours": {"La": "8 Ag at 3.35 Å and 8 Mg at 3.86 Å", "Mg": "4 Ag at 2.82 Å, 4 Mg at 3.05 Å and 4 La at 3.86 Å", "Ag": "1 Ag at 2.78 Å, 4 Mg at 2.82 Å and 4 La at 3.35 Å"}, "lowest_mixture_of_other_formulas": [{"formula": "LaMg2Ag", "space_group": "Cmcm", "share_of_atoms": 0.533, "formation_energy_eV_per_atom": -0.238, "structure_is_from": "OQMD"}, {"formula": "LaMg2Ag4", "space_group": "I4/mmm", "share_of_atoms": 0.467, "formation_energy_eV_per_atom": -0.273, "structure_is_from": "OQMD"}], "energy_above_that_mixture_meV_per_atom": 19}, "notes_on_the_results": {"notes": ["The relaxed crystal is itself among the listed phases, one from OQMD.", "No lower state came from starting with parallel or opposed spins."]}, "run_times": {"relaxation_and_ground_state": ["The learned potential PET-MAD, first guess at the structure, which DFT may not use (5 atoms): 16 s on 4 vCPUs (AMD EPYC).", "r²SCAN single point, 9 runs: from 7 s (5 atoms, 256 k-points, light settings) to 23 s (10 atoms, 128 k-points, spin-polarised, light settings) on 4 vCPUs (AMD EPYC), summing to 1.9 min.", "r²SCAN single point (10 atoms, 144 k-points, spin-polarised, light settings): 11 s on 16 vCPUs (AMD EPYC).", "r²SCAN relaxation (5 atoms, 288 k-points, 5 steps): 18 s on 4 vCPUs (AMD EPYC).", "r²SCAN relaxation (5 atoms, 800 k-points, 5 steps): 12 s on 16 vCPUs (AMD EPYC).", "r²SCAN single point with band energies (5 atoms, 400 k-points, bands at 172 k-points): 18 s on 4 vCPUs (AMD EPYC).", "Together these used 17 vCPU-minutes."]}}